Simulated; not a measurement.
{"formula": "Li4AlTcO6", "space_group": "C2", "property": "band gap", "method": {"name": "HSE06, without phonons or spin–orbit coupling", "program": "dft", "known_error": "In our one test on a magnet of a 4d or 5d metal HSE06's gap was about 2 eV wider than the measured one, and in 44 magnetic insulators of 3d metals it missed by 0.7 eV on average."}, "notes": ["Coordinates of k are in the reciprocal axes of the conventional cell.", "The remaining notes are on the crystal's structure and ground state.", "Without a U, r²SCAN can turn an insulating oxide or halide with moments into a metal.", "r²SCAN can give a metal moments that are too large, or that the real one lacks, and can choose the wrong order."], "caution": "Some of these results are doubtful; see the notes after them.", "structure": {"cell": {"a": 5.053, "b": 8.599, "c": 5.069, "beta": 110.32}, "sites": [["Li", "2a", 0, 0, 0], ["Li", "2a", 0, 0.3169, 0], ["Li", "2a", 0, 0.6508, 0], ["Li", "2b", 0, 0.1485, 0.5], ["Al", "2b", 0, 0.8227, 0.5], ["Tc", "2b", 0, 0.4834, 0.5], ["O", "4c", 0.2189, 0.6585, 0.7265], ["O", "4c", 0.2385, 0.8343, 0.2751], ["O", "4c", 0.2464, 0.9749, 0.7275]], "relaxed_in": "r²SCAN", "starting_structure": "a calculated one from the Open Quantum Materials Database"}, "values": {"band_gap_eV": 1.34, "gap_type": "direct", "valence_top_at": "zone-boundary point k = (0, 1, 0)", "conduction_bottom_at": "zone-boundary point k = (0, 1, 0)", "least_direct_gap_eV": 1.34}, "ground_state": {"method": "r²SCAN", "program": "dft", "energy_above_hull_meV_per_atom": 31, "band_gap_eV": 0.0, "magnetic_order": "ferromagnetic", "kind_of_order_is_decided_in_this_method": false}, "notes_on_the_results": {"notes": ["Both edges belong to the majority spin.", "HSE06 can hold up moments and open a false gap in a compound of a 4d or 5d metal that is really a metal, as many ruthenates and molybdates are.", "The structure was relaxed as a metal's, since r²SCAN leaves it no gap.", "The remaining notes are on the crystal's structure and ground state.", "The magnetic order is undecided, since the lowest states are too close to rank with confidence.", "The gap depends on the order: in r²SCAN and on the same k-points, another state, with opposed spins and no net moment, has a gap of 0.38 eV."]}, "run_times": {"this_property": ["HSE06 single point with band energies (12 atoms, 180 k-points, bands at 6 k-points, spin-polarised): 66 s on 16 vCPUs (Intel Xeon)."]}}